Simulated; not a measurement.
{"formula": "KTl4Np3O12", "space_group": "Im-3m", "property": "band gap", "method": {"name": "HSE06, without phonons or spin–orbit coupling", "program": "dft", "known_error": "In our tests HSE06 left no gap in two magnets that are measured to have one of about 1 eV or more."}, "notes": ["The calculation keeps the crystal's symmetry, so it could miss a gap that needs orbitals or charges to order, or atoms to pair.", "The remaining notes are on the crystal's structure and ground state.", "A partly filled 5f shell has several states in r²SCAN, and a calculation can end in one that is up to 0.1 eV per atom above the lowest, with another gap and another ranking of the magnetic orders.", "The ground state's moments on neptunium are the spins alone, without the orbital moments that spin–orbit coupling brings. The real moments on neptunium, and their order, may be quite different, or they may vanish.", "r²SCAN can give a metal moments that are too large, or that the real one lacks, and can choose the wrong order."], "caution": "Some of these results are doubtful; see the notes after them.", "structure": {"cell": {"a": 8.749}, "sites": [["K", "2a", 0, 0, 0], ["Tl", "8c", 0.25, 0.25, 0.25], ["Np", "6b", 0, 0.5, 0.5], ["O", "12d", 0.25, 0, 0.5], ["O", "12e", 0.2895, 0, 0]], "relaxed_in": "r²SCAN", "starting_structure": "a calculated one from the Alexandria database"}, "values": {"band_gap_eV": 0.0, "sizes_of_the_largest_moments_within_atomic_spheres_μB": {"Np": 0.87}}, "ground_state": {"method": "r²SCAN", "program": "dft", "energy_above_hull_meV_per_atom": 37, "band_gap_eV": 0.0, "band_gap_with_spin_orbit_eV": 0.0, "magnetic_order": "antiferromagnetic", "kind_of_order_is_decided_in_this_method": false}, "notes_on_the_results": {"notes": ["HSE06's run for the gap ends with other moments than the ground state's: the net moment per formula unit goes from 0.00 to 1.00 μB.", "The remaining notes are on the crystal's structure and ground state.", "The magnetic order is undecided, since the lowest states are too close to rank with confidence.", "The ground state's Fermi level lies less than 0.1 eV above a gap of about 0.5 eV, with 4 electrons between them for every 40 atoms, and less than 0.1 eV below a gap of about 1.2 eV, with 2 holes between them for every 40 atoms. r²SCAN puts the filled 5f levels of neptunium too high and the empty ones too low, which can close a gap. Such salts are usually insulators, so the real crystal may well have a gap."]}, "run_times": {"this_property": ["HSE06 single point with band energies, 2 runs (40 atoms, 3×3×3 k-mesh, bands at 3 k-points, spin-polarised): 12 to 21 min each on 32 vCPUs (Intel Xeon).", "PBEsol+U single point, 3 runs (40 atoms, 4 k-points, spin-polarised): 24 to 34 s each on 4 vCPUs (Intel Xeon), summing to 90 s.", "PBEsol+U search for the lowest filling of the orbitals (40 atoms, 4 k-points, spin-polarised, light settings): 45 s on 4 vCPUs (Intel Xeon).", "Together these used 18 vCPU-hours."]}}